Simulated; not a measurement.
{"formula": "BaIn", "space_group": "I4/mmm", "property": "electric field gradients and quadrupole couplings", "method": {"name": "r²SCAN", "program": "dft", "known_error": "In our tests on 74 crystals, 83 quadrupole couplings of various elements lay typically 10% from the measured ones, and within 25% four times in five, though small ones can be far off."}, "notes": ["The gradients are for atoms at rest. Vzz is the tensor's principal value of largest size. A coupling is the size of eQVzz/h, for the isotope's tabulated quadrupole moment Q (Stone, IAEA, INDC(NDS)-0833, 2021). A site's number counts its element's sites in the structure's order.", "Spin–orbit coupling is left out, which can move the gradients at and beside In. In our tests it moved some heavy elements' by next to nothing, and Bi's in Bi₂Se₃ by over half."], "caution": "Some of these results are doubtful; see the notes after them.", "structure": {"cell": {"a": 8.015, "c": 9.344}, "sites": [["Ba", "4d", 0, 0.5, 0.25], ["Ba", "4e", 0, 0, 0.1886], ["In", "8h", 0.3059, 0.3059, 0]], "relaxed_in": "r²SCAN", "starting_structure": "a calculated one from the Alexandria database"}, "values": {"sites": {"Ba1": {"Vzz_1e21_V_per_m2": -2.28, "asymmetry": 0.0, "isotope": "137Ba", "quadrupole_coupling_size_MHz": 13.0, "highest_NQR_line_MHz": 6.51}, "Ba2": {"Vzz_1e21_V_per_m2": 1.89, "asymmetry": 0.0, "isotope": "137Ba", "quadrupole_coupling_size_MHz": 10.8, "highest_NQR_line_MHz": 5.39}, "In": {"Vzz_1e21_V_per_m2": 0.5, "asymmetry": 0.32, "Vzz_axis": "along c", "isotope": "115In", "quadrupole_coupling_size_MHz": 9.28, "highest_NQR_line_MHz": 1.53}}}, "ground_state": {"method": "r²SCAN", "program": "dft", "energy_above_hull_meV_per_atom": 7, "magnetic_order": "none"}, "notes_on_the_results": {"notes": ["At In, a coarser mesh of k-points changes the gradient by 6%.", "By Löwdin's projections, In's p orbital along the axis of Vzz holds 0.73 electrons, and the two across it 0.70 each on average. These counts move charge from anions to cations, so they compare only between sites with like neighbours, and to about 0.03 electron. In our tests an imbalance of under 0.2 electron followed the gradient poorly.", "At Ba1 and Ba2, a coarser mesh of k-points may change the gradient by up to a quarter, or by 0.04 × 10²¹ V/m² where it is small.", "The remaining notes are on the crystal's structure and ground state.", "The crystal lies 7 meV per atom above another structure of this formula, one from the Materials Project in space group Cmcm."]}, "run_times": {"this_property": ["r²SCAN single point with electric field gradients (8 atoms, 11×11×11 k-mesh): 10 s on 16 vCPUs (AMD EPYC).", "r²SCAN single point with electric field gradients (8 atoms, 9×9×9 k-mesh): 24 s on 4 vCPUs (Intel Xeon).", "r²SCAN single point (8 atoms, 7×7×7 k-mesh): 15 s on 4 vCPUs (AMD EPYC).", "Together these used 5.3 vCPU-minutes."]}}